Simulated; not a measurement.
{"formula": "KZn(CO3)F", "space_group": "P-6c2", "property": "large polarons", "method": {"name": "r²SCAN, by Fröhlich's model and Feynman's solution of it, from the band masses, the Born charges and the vibrations at Γ", "program": "dft", "known_error": "In our tests on six simple semiconductors and halides, the electrons' coupling lay within 20% of the value that follows from measurements in five (listed by Devreese, arXiv:cond-mat/0004497) and was half of it in CuCl (whose measured phonon we took from memory), and holes, edges of d or f bands and compounds of Pb, Bi or Po weren't tested."}, "notes": ["Masses are in electron masses, at the polar phonons' energy from each band edge, and α is the Fröhlich coupling. The model leaves out short-range forces, which can trap a carrier whatever its α.", "The remaining notes are on the crystal's structure and ground state.", "The gap in r²SCAN is typically 20 to 30% too narrow, by our tests."], "values": {"electron_frohlich_coupling": 3.42, "electron_polaron_binding_meV": 174, "electron_polaron_mass_m_e": 1.2, "hole_frohlich_coupling": 9.23, "hole_polaron_binding_meV": null, "hole_polaron_mass_m_e": null, "mean_longitudinal_polar_phonon_meV": 49}, "structure": {"cell": {"a": 5.003, "c": 8.368}, "sites": [["K", "2a", 0, 0, 0], ["Zn", "2d", "1/3", "2/3", 0.25], ["C", "2f", "2/3", "1/3", 0.25], ["O", "6k", 0.3971, 0.0918, 0.25], ["F", "2c", "1/3", "2/3", 0]], "relaxed_in": "r²SCAN", "starting_structure": "a measured one from the Crystallography Open Database"}, "ground_state": {"method": "r²SCAN", "program": "dft", "energy_above_hull_meV_per_atom": 0, "magnetic_order": "none"}, "notes_on_the_results": {"notes": ["ε∞ is 2.47 and ε₀ is 6.52, and 1/ε∞ − 1/ε₀, as a mean over directions, is 0.252. The longitudinal polar modes that screen most lie between 24 and 189 meV. One mean stands for them only roughly.", "Electrons, at Γ: the conductivity mass is 0.59, and α uses ⟨√m⟩² = 0.59. Summed over the polar modes, α is 3.42, and with a mean phonon of 49 meV the length √(ħ/2mω) is 11.5 Å. The polaron is bound by 174 meV, and its mass is 1.2.", "Holes, at Γ: the conductivity mass is 2.7, and α uses ⟨√m⟩² = 4.7. Summed over the polar modes, α is 9.23, and with a mean phonon of 50 meV the length √(ħ/2mω) is 4.0 Å. The polaron is bound by 594 meV, and its mass is 4000. With the band's anisotropy, the coupling is taken to add to the polaron's mass as α = 17.15 would in a round band. By direction and band, the masses run from about 0.86 to 17 or more, so one mass stands for them only roughly. The polaron's binding and mass count as no value, since so strongly coupled a carrier may well trap itself and hop, which a large polaron's model doesn't describe. Another valley at K, 0.11 eV further from the gap, is left out."]}, "run_times": {"this_property": ["r²SCAN DFPT Γ-point phonons, permittivity and Born charges with their ground state (14 atoms, 75 k-points, further k-points of its own for the field's response): 24 s on 16 vCPUs (AMD EPYC).", "r²SCAN single point with band energies, 4 runs (14 atoms, 75 k-points): from 10 s (bands at 42 k-points) to 15 s (bands at 17 k-points) on 4 vCPUs, summing to 49 s.", "Together these used 9.7 vCPU-minutes."]}}